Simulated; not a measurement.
{"formula": "Ba2CuF6", "space_group": "Cmce", "property": "phonon spectrum", "method": {"name": "harmonic phonons by finite displacements in r²SCAN", "program": "The DFT code for the forces and phonopy 4.13 for the interpolation, with our own scripts for the force constants and sums", "known_error": "In our tests of r²SCAN on magnetic insulators, mostly with a U, the highest optical frequency at Γ, without any longitudinal shift, was typically 1% from the measured one and at worst 35% (17 crystals), and the entropy, which lacks the spins' part, up to 22% too low (4)."}, "notes": ["The force constants are from frozen waves at 6 distinct wavevectors, on a superlattice that is at least 11 Å across.", "The LO–TO splitting is from Born charges and ε∞ found by perturbation theory with PBEsol+U, on the crystal as relaxed in PBEsol+U, with a U of 7 eV on Cu, so the longitudinal modes and the highest frequency are less sure than the rest.", "The optical frequencies at Γ are without the shift of the longitudinal modes.", "The sums over the modes are given whether or not the crystal survives to each temperature, and leave out anharmonicity, thermal expansion and the spins' part.", "An instability between the calculated wavevectors could be missed, as could a weak one to a uniform strain.", "The Debye temperature is that of a Debye spectrum with the same mean frequency, and can lie far from the usual one, which rests on the sound waves.", "The dispersion's lines are in the reciprocal axes of the conventional cell, and run from Γ up to the wave that doubles the primitive cell. A point with * is interpolated, which is least sure for the lowest branches, and can make a real mode imaginary. At ζ = 0 the longitudinal modes have their shift for that direction.", "Wavevectors q are in the reciprocal axes of the conventional cell.", "The remaining notes are on the crystal's structure and ground state.", "r²SCAN can choose the wrong magnetic order, or give one to a crystal that really has none."], "caution": "The crystal's structure or ground state is in some doubt; see the notes after the results.", "structure": {"cell": {"a": 15.785, "b": 5.831, "c": 5.925}, "sites": [["Ba", "8d", 0.35, 0, 0], ["Cu", "4a", 0, 0, 0], ["F", "8d", 0.1188, 0, 0], ["F", "8e", 0.25, 0.248, 0.25], ["F", "8f", 0, 0.2156, 0.6687]], "relaxed_in": "r²SCAN", "starting_structure": "a calculated one from the Alexandria database"}, "values": {"has_imaginary_modes": false, "highest_frequency_cm-1": 552, "optical_frequencies_at_gamma_cm-1": [30, 69, 69, 78, 84, 85, 89, 92, 93, 102, 106, 109, 118, 122, 129, 129, 132, 138, 144, 147, 155, 159, 191, 200, 202, 206, 212, 222, 225, 227, 230, 234, 236, 250, 251, 254, 256, 262, 278, 286, 296, 308, 318, 318, 352, 425, 427, 460, 473, 514, 524], "highest_longitudinal_frequency_at_gamma_cm-1": 552, "frequencies_at_zone_boundary_cm-1": {"q = (1, 0, 0)": [26, 41, 59, 61, 62, 72, 74, 76, 78, 79, 87, 91, 94, 104, 113, 117, 120, 129, 130, 132, 135, 148, 153, 157, 170, 196, 200, 202, 208, 216, 218, 222, 223, 233, 235, 240, 251, 252, 256, 261, 279, 284, 286, 296, 303, 313, 360, 373, 425, 427, 460, 472, 514, 552], "q = (0, 0, 1/2)": [49, 49, 63, 63, 82, 82, 84, 84, 96, 96, 100, 100, 108, 108, 108, 108, 117, 117, 135, 135, 140, 140, 145, 145, 174, 174, 206, 206, 223, 223, 230, 230, 242, 242, 244, 244, 249, 249, 258, 258, 267, 267, 307, 307, 322, 322, 334, 334, 423, 423, 474, 474, 516, 516], "q = (1, 0, 1/2)": [50, 50, 55, 55, 70, 70, 92, 92, 96, 96, 101, 101, 109, 109, 110, 110, 116, 116, 129, 129, 145, 145, 158, 158, 174, 174, 206, 206, 206, 206, 229, 229, 242, 242, 248, 248, 252, 252, 258, 258, 268, 268, 301, 301, 319, 319, 339, 339, 418, 418, 475, 475, 523, 523], "q = (1/2, 1/2, 0)": [55, 55, 63, 63, 65, 65, 85, 85, 93, 93, 102, 102, 107, 107, 112, 112, 114, 114, 131, 131, 137, 137, 146, 146, 172, 172, 209, 209, 217, 217, 228, 228, 241, 241, 245, 245, 250, 250, 257, 257, 266, 266, 303, 303, 324, 324, 338, 338, 425, 425, 479, 479, 519, 519], "q = (1/2, 1/2, 1/2)": [59, 59, 63, 63, 69, 69, 70, 70, 90, 90, 91, 91, 108, 108, 125, 125, 127, 127, 142, 142, 145, 145, 152, 152, 164, 164, 214, 214, 228, 228, 230, 230, 242, 242, 249, 249, 254, 254, 257, 257, 260, 260, 310, 310, 314, 314, 338, 338, 432, 432, 464, 464, 516, 516]}, "dispersion_cm-1": {"(ζ, 0, 0)": {"ζ = 0": [0, 0, 0, 30, 69, 69, 78, 84, 85, 89, 92, 93, 102, 106, 118, 122, 129, 129, 132, 138, 144, 144, 147, 155, 159, 191, 200, 202, 206, 212, 222, 225, 227, 230, 234, 236, 250, 254, 256, 262, 278, 285, 286, 296, 308, 318, 352, 370, 425, 427, 460, 473, 514, 552], "ζ = 1/2*": [18, 25, 42, 49, 64, 67, 73, 81, 81, 84, 93, 98, 98, 103, 118, 120, 129, 129, 130, 132, 135, 147, 150, 159, 165, 194, 200, 202, 207, 214, 222, 222, 224, 233, 234, 239, 250, 254, 256, 262, 279, 284, 286, 296, 303, 318, 356, 372, 425, 427, 460, 472, 514, 552], "ζ = 1": [26, 41, 59, 61, 62, 72, 74, 76, 78, 79, 87, 91, 94, 104, 113, 117, 120, 129, 130, 132, 135, 148, 153, 157, 170, 196, 200, 202, 208, 216, 218, 222, 223, 233, 235, 240, 251, 252, 256, 261, 279, 284, 286, 296, 303, 313, 360, 373, 425, 427, 460, 472, 514, 552]}, "(0, ζ, 0)": {"ζ = 0": [0, 0, 0, 30, 69, 69, 78, 84, 89, 92, 93, 102, 106, 106, 109, 118, 123, 129, 129, 132, 138, 144, 147, 155, 165, 191, 200, 202, 206, 222, 225, 227, 230, 234, 236, 248, 251, 254, 256, 262, 278, 286, 296, 305, 308, 318, 318, 352, 425, 460, 469, 473, 514, 524], "ζ = 1/2*": [52, 57, 57, 64, 66, 69, 82, 90, 92, 100, 100, 104, 105, 105, 106, 108, 116, 120, 132, 132, 133, 135, 145, 152, 169, 174, 207, 210, 217, 218, 228, 229, 240, 242, 245, 246, 249, 249, 256, 259, 265, 266, 300, 305, 323, 324, 335, 340, 422, 430, 479, 479, 516, 523], "ζ = 1": [26, 41, 59, 61, 62, 72, 74, 76, 78, 79, 87, 91, 94, 104, 113, 117, 120, 129, 130, 132, 135, 148, 153, 157, 170, 196, 200, 202, 208, 216, 218, 222, 223, 233, 235, 240, 251, 252, 256, 261, 279, 284, 286, 296, 303, 313, 360, 373, 425, 427, 460, 472, 514, 552]}, "(0, 0, ζ)": {"ζ = 0": [0, 0, 0, 30, 69, 78, 80, 84, 85, 92, 93, 102, 102, 106, 109, 119, 122, 129, 129, 132, 138, 144, 147, 155, 159, 200, 202, 206, 212, 215, 225, 227, 230, 234, 236, 250, 251, 254, 256, 262, 278, 286, 296, 308, 316, 318, 318, 352, 427, 447, 460, 473, 514, 524], "ζ = 1/4*": [27, 35, 45, 51, 78, 79, 82, 86, 89, 93, 94, 98, 103, 104, 110, 119, 123, 128, 129, 135, 135, 142, 148, 153, 154, 197, 202, 210, 217, 218, 226, 229, 231, 232, 240, 249, 253, 254, 257, 261, 270, 280, 307, 309, 313, 320, 320, 349, 424, 434, 468, 474, 514, 521], "ζ = 1/2": [49, 49, 63, 63, 82, 82, 84, 84, 96, 96, 100, 100, 108, 108, 108, 108, 117, 117, 135, 135, 140, 140, 145, 145, 174, 174, 206, 206, 223, 223, 230, 230, 242, 242, 244, 244, 249, 249, 258, 258, 267, 267, 307, 307, 322, 322, 334, 334, 423, 423, 474, 474, 516, 516]}}, "density_of_states": {"bin_width_cm-1": 40, "percent_of_modes": [1, 12, 17, 15, 3, 15, 14, 7, 5, 0, 4, 4, 2, 1]}, "mean_frequency_cm-1": 210, "mean_frequency_by_element_cm-1": {"Ba": 102, "Cu": 220, "F": 245}, "debye_temperature_of_the_mean_frequency_K": 404, "widest_gap_cm-1": 45, "branch_groups": [{"branches": 48, "range_cm-1": [0, 373], "kinetic_energy_percent": {"F": 65, "Ba": 25}}, {"branches": 4, "range_cm-1": [418, 479], "kinetic_energy_percent": {"F": 85, "Cu": 15}}, {"branches": 2, "range_cm-1": [514, 552], "kinetic_energy_percent": {"F": 66, "Cu": 33}}], "zero_point_energy_meV_per_atom": 39.1, "vibrational_free_energy_meV_per_atom": {"50 K": 39, "100 K": 35, "200 K": 18, "298 K": -9, "600 K": -133, "1000 K": -356}, "vibrational_entropy_J_per_K_mol_atoms": {"50 K": 3.4, "100 K": 10.2, "200 K": 22.1, "298 K": 30.6, "600 K": 47.0, "1000 K": 59.6}, "isochoric_heat_capacity_J_per_K_mol_atoms": {"50 K": 6.4, "100 K": 13.6, "200 K": 20.1, "298 K": 22.4, "600 K": 24.3, "1000 K": 24.7}, "isochoric_specific_heat_at_298_K_J_per_g_K": 0.447, "mean_on_site_force_constant_N_per_m": {"Ba": 104, "Cu": 264, "F": 82}, "rms_displacement_along_one_axis_at_298_K_Å": {"Ba": 0.1, "Cu": 0.094, "F": 0.133}, "rms_displacement_along_one_axis_at_0_K_Å": {"Ba": 0.039, "Cu": 0.043, "F": 0.07}, "rms_displacement_by_axis_at_298_K_Å": {"Ba": {"a": 0.1, "b": 0.097, "c": 0.104}, "Cu": {"a": 0.091, "b": 0.093, "c": 0.099}, "F": {"a": 0.128, "b": 0.128, "c": 0.144}}}, "ground_state": {"method": "r²SCAN", "program": "dft", "energy_above_hull_meV_per_atom": 0, "magnetic_order": "ferromagnetic", "kind_of_order_is_decided_in_this_method": false}, "notes_on_the_results": {"notes": ["The zone's boundary is listed only where a wave doubles the cell. The softest mode there has 77% of its kinetic energy on Ba and 23% on F, and moves the atoms mostly along c.", "The forces are those of its calculated ferromagnetic order at 0 K.", "The remaining notes are on the crystal's structure and ground state.", "The magnetic order is undecided, since the lowest states are too close to rank with confidence.", "Without a U, the gap in r²SCAN of a compound with moments on an open d shell can be several times too narrow."]}, "run_times": {"this_property": ["r²SCAN single point, 76 runs (spin-polarised): from 14 s (18 atoms, 96 k-points) to 2.6 min (36 atoms, 48 k-points) on 16 vCPUs, summing to 85 min.", "PBEsol+U single point, 5 runs (18 atoms, spin-polarised): from 9 s (24 k-points, light settings) to 76 s (160 k-points) on 4 vCPUs, summing to 2.6 min.", "PBEsol+U search for the lowest filling of the orbitals, 2 runs (18 atoms, 15 k-points, spin-polarised, light settings): 16 to 71 s each on 4 vCPUs.", "PBEsol+U relaxation (18 atoms, 36 k-points, spin-polarised, 6 steps): 20 s on 16 vCPUs (Intel Xeon).", "PBEsol+U single point with band energies, 2 runs (18 atoms, 160 k-points, spin-polarised): 17 s (bands at 4 k-points) and 31 s (bands at 63 k-points) on 16 vCPUs (Intel Xeon).", "PBEsol+U DFPT permittivity and Born charges with their ground state (18 atoms, 36 k-points, further k-points of its own for the field's response, spin-polarised): 70 s on 16 vCPUs (AMD EPYC).", "phonopy, phonon spectrum and thermal properties from given force constants (18 atoms): 4 s on 4 vCPUs (AMD EPYC).", "phonopy, phonon density of states from given force constants (18 atoms): 2 s on 4 vCPUs (AMD EPYC).", "phonopy, phonon dispersion from given force constants (18 atoms): 1 s on 4 vCPUs (AMD EPYC).", "Together these used 24 vCPU-hours."]}}